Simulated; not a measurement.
{"formula": "ScInSe2", "space_group": "R-3m", "property": "dielectric response", "method": {"name": "r²SCAN perturbation theory for the field, and r²SCAN+rVV10 finite displacements for the vibrations, at 0 K", "program": "dft", "known_error": "In our tests against measurements, in r²SCAN, electronic permittivities over 5, in transition metals' compounds, were typically 16% too high (12 crystals), and static ones over 40 were from 6 to 130% too high, the largest worst (8, mostly measured at room temperature)."}, "notes": ["The indices and the reflectance, at normal incidence, hold well below the gap and above the vibrations, and the polarisability is by Clausius and Mossotti's relation. A single permittivity is a mean over directions, and the single index and the reflectance follow from the mean electronic permittivity. The principal indices are listed lowest first, and the birefringence is their spread.", "Tensors have x along a and y in the plane of a and b, and a Born tensor is that of the atom at its site's listed position, with a row for each direction of the field.", "The listed frequencies are harmonic, at Γ and transverse, with each degenerate set given once. Stability away from Γ wasn't calculated."], "caution": "Some of these results are doubtful; see the notes after them.", "values": {"static_permittivity": 40.7, "electronic_permittivity": 10.8, "ionic_permittivity": 29.9, "refractive_index": 3.29, "principal_refractive_indices": [3.172, 3.172, 3.51], "birefringence": 0.339, "reflectance_below_the_gap": 0.285, "electronic_polarisability_Å3_per_formula_unit": 18.3, "static_permittivity_tensor": [[32.8, 0, 0], [0, 32.8, 0], [0, 0, 56.6]], "electronic_permittivity_tensor": [[10.1, 0, 0], [0, 10.1, 0], [0, 0, 12.3]], "born_charges_e": [{"site": "Sc", "mean": 3.83, "tensor": [[4.37, 0, 0], [0, 4.37, 0], [0, 0, 2.76]]}, {"site": "In", "mean": 2.71, "tensor": [[2.03, 0, 0], [0, 2.03, 0], [0, 0, 4.08]]}, {"site": "Se", "mean": -3.27, "tensor": [[-3.2, 0, 0], [0, -3.2, 0], [0, 0, -3.42]]}], "infrared_active_frequencies_cm-1": [46, 65, 184, 275], "permittivity_that_each_adds": [8.72, 14.2, 6.41, 0.53], "other_optical_frequencies_cm-1": [128, 168], "highest_polar_longitudinal_frequency_cm-1": 296}, "structure": {"cell": {"a": 3.896, "c": 22.827}, "sites": [["Sc", "3a", 0, 0, 0], ["In", "3b", 0, 0, 0.5], ["Se", "6c", 0, 0, 0.2665]], "relaxed_in": "r²SCAN+rVV10", "starting_structure": "a calculated one, made by putting other elements into a structure from the Materials Project or the Crystallography Open Database and relaxing it with the learned potential PET-OMat"}, "ground_state": {"method": "r²SCAN+rVV10", "program": "dft", "energy_above_hull_meV_per_atom": 36, "magnetic_order": "none"}, "notes_on_the_results": {"notes": ["The least direct gap is only 0.87 eV in r²SCAN+rVV10, whose gaps are usually too narrow, so the electronic permittivity and the figures that grow with it may be too large. In our tests r²SCAN's ε∞ was 7% above measurement in GaAs, but 29% in Cu₂O, whose band edge has d states.", "Of the 29.9 that the ions add to the mean permittivity, 14.2 comes from the vibration at 65 cm⁻¹ (kinetic energy 61% In and 39% Se), 8.72 from that at 46 cm⁻¹ (64% In and 28% Se) and 6.41 from that at 184 cm⁻¹ (78% Sc and 22% Se). The polar vibrations' mean frequency, weighted by what each adds and taken over inverse squares, is 63 cm⁻¹.", "The lowest optical vibration's kinetic energy is 64% In and 28% Se, and the highest one's 85% Sc and 11% Se.", "With so narrow a gap the electronic permittivity can be far off.", "The structure's symmetry forbids piezoelectricity.", "The remaining notes are on the crystal's structure and ground state.", "In r²SCAN+rVV10, a gap as narrow as this crystal's is often half the real one, or less."]}, "run_times": {"this_property": ["r²SCAN+rVV10 finite-difference Γ-point phonons with their ground state (4 atoms, 256 k-points): 27 s on 4 vCPUs (Intel Xeon 6975P-C).", "r²SCAN DFPT permittivity and Born charges with their ground state (4 atoms, 256 k-points, further k-points of its own for the field's response): 45 s on 4 vCPUs (Intel Xeon 6975P-C).", "Together these used 4.8 vCPU-minutes."]}}